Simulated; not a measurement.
{"formula": "ZrCo2B2", "space_group": "P2_1/m", "property": "orbital make-up of the electronic states", "method": {"name": "r²SCAN, with Löwdin's projections of the states", "program": "our DFT code", "known_error": "In our tests on 61 crystals, our DFT code and VASP agreed within 0.05 eV on a centre and 1 point on a share nine times in ten, but another choice of orbitals often changes a share by 10 to 60% of itself, and typically moves a centre by 0.1 eV, or by 0.3 for an early metal's d and 0.7 for a metal's p."}, "notes": ["Our DFT code projects the states on free atoms' orbitals, made orthogonal by Löwdin's method, and our own script averages over energy, so counts and shares are approximate.", "A shell's centre is the mean energy of the middle 80% of its filled states, over all its element's atoms, and its marks are the means around their 10% and 90% points. Its count includes its share of the bonds, so a formally empty shell has one too.", "Energies are from the Fermi level, and states are counted down to −12 eV, or −17 for Zr 4d and B 2p. A shell may have gaps between its marks, so its centre is a mean and needn't be a level. Weight in a distant band can pull a mark far out, and the centre too.", "Densities of states are of both spins, and are converged to about 5%, except beside narrow peaks and in dips. Those at the Fermi level are averaged over about 0.1 eV, so beside a steep edge they take in its tail.", "The rest of the states lies in shells that aren't named, such as most elements' outer s, or in no orbital, as between the atoms. Most metals' empty p shells aren't projected on, so their neighbours' counts and shares take in part of that weight.", "The remaining notes are on the crystal's structure and ground state.", "r²SCAN puts the magnetic metals Cr, Fe and Co too low in energy beside many of their compounds, so one that has been made can seem unstable, most of all where that element is among its competing phases."], "caution": "The crystal's structure or ground state is in some doubt; see the notes after the results.", "structure": {"cell": {"a": 3.695, "b": 3.366, "c": 8.305, "beta": 94.26}, "sites": [["Zr", "2e", 0.2175, 0.25, 0.2507], ["Co", "2e", 0.335, 0.25, 0.9046], ["Co", "2e", 0.7498, 0.25, 0.4969], ["B", "2e", 0.273, 0.25, 0.6385], ["B", "2e", 0.8495, 0.25, 0.9871]], "relaxed_in": "r²SCAN", "starting_structure": "a calculated one from the Alexandria database"}, "values": {"filled_shells": {"Zr 4d": {"electrons_per_atom": 3.0, "centre_eV": -3.11, "lower_mark_eV": -7.5, "upper_mark_eV": -0.5}, "Co 3d": {"electrons_per_atom": 7.8, "centre_eV": -2.16, "lower_mark_eV": -4.5, "upper_mark_eV": -0.7}, "B 2p": {"electrons_per_atom": 2.6, "centre_eV": -3.94, "lower_mark_eV": -7.2, "upper_mark_eV": -1.3}}, "states_at_the_fermi_level_per_eV_per_atom": 0.48, "mean_states_per_eV_per_atom_in_ranges_from_the_fermi_level": {"−1.5 to 0 eV": 0.96, "−0.3 to 0 eV": 0.46, "0 to 0.3 eV": 0.52, "0 to 1.5 eV": 0.47}, "shares_at_the_fermi_level_percent": {"Co 3d": 52, "Zr 4d": 27, "B 2p": 15, "the rest": 6}, "states_at_the_fermi_level_per_eV_per_atom_of_its_element": {"Zr 4d": 0.65, "Co 3d": 0.62, "B 2p": 0.17}}, "ground_state": {"method": "r²SCAN", "program": "our DFT code", "energy_above_hull_meV_per_atom": 120, "magnetic_order": "none"}, "notes_on_the_results": {"notes": ["Within 1.5 eV of the Fermi level the density of states, per eV and atom and averaged over about 0.1 eV, is highest (1.34) at −1.40 eV. Within 1.5 eV of the Fermi level it is lowest (0.28) at +0.75 eV.", "The remaining notes are on the crystal's structure and ground state.", "Another structure of this formula, one from OQMD in space group I4/mmm, lies 95 meV per atom below the crystal."]}, "run_times": {"this_property": ["Our DFT code, r²SCAN single point with density of states (10 atoms, 550 k-points, 2,880-point k-mesh for the density of states): 47 s on 16 vCPUs (Intel Xeon)."]}}